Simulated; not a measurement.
{"formula": "C14H12CuN4O4", "space_group": "P2_1/c", "property": "band gap", "method": {"name": "HSE06, without phonons or spin–orbit coupling", "program": "dft", "known_error": "In our tests on nine magnetic oxides of copper, HSE06's gap was always wider than the measured one, by 1.4 eV on average."}, "notes": ["The least direct gap is taken within one spin.", "Excitations within a partly filled d shell can absorb light far below this gap.", "Coordinates of k are in the reciprocal axes of the conventional cell.", "The remaining notes are on the crystal's structure and ground state.", "r²SCAN binds monovalent Cu in oxides too weakly against divalent Cu and the metal, by about 0.1 eV for each Cu atom in our test against measurement. So it makes Cu₂O unstable against CuO and Cu, though the real one is stable.", "r²SCAN+rVV10 can choose the wrong magnetic order, or give one to a crystal that really has none."], "caution": "The crystal's structure or ground state is in some doubt; see the notes after the results.", "structure": {"cell": {"a": 8, "b": 10.231, "c": 8.489, "beta": 107.49}, "sites": [["Cu", "2a", 0, 0, 0], ["C", "4e", 0.0422, 0.2421, 0.9134], ["C", "4e", 0.2291, 0.5019, 0.2867], ["C", "4e", 0.3206, 0.0026, 0.4769], ["C", "4e", 0.3266, 0.6417, 0.4854], ["C", "4e", 0.384, 0.0369, 0.3478], ["C", "4e", 0.4346, 0.6502, 0.3883], ["C", "4e", 0.4365, 0.5329, 0.1286], ["O", "4e", 0.0525, 0.6457, 0.6567], ["O", "4e", 0.1402, 0.2436, 0.0575], ["N", "4e", 0.1997, 0.5489, 0.4212], ["N", "4e", 0.3696, 0.5618, 0.2615], ["H", "4e", 0.0321, 0.1717, 0.3327], ["H", "4e", 0.1596, 0.0769, 0.7097], ["H", "4e", 0.1808, -0.0004, 0.4579], ["H", "4e", 0.2947, 0.0652, 0.2294], ["H", "4e", 0.3301, 0.6944, 0.596], ["H", "4e", 0.451, 0.2092, 0.103]], "relaxed_in": "r²SCAN+rVV10", "starting_structure": "a measured one from the Crystallography Open Database"}, "values": {"band_gap_eV": 3.93, "gap_type": "between opposite spins", "valence_top_at": "Γ", "conduction_bottom_at": "zone-boundary point k = (0.5, 0, 0)", "least_direct_gap_eV": 4.04, "least_direct_gap_at": "zone-boundary point k = (0.5, 0, 0)", "sizes_of_the_largest_moments_within_atomic_spheres_μB": {"Cu": 0.72}}, "ground_state": {"method": "r²SCAN+rVV10", "program": "dft", "energy_above_hull_meV_per_atom": 240, "band_gap_eV": 1.83, "magnetic_order": "ferromagnetic", "kind_of_order_is_decided_in_this_method": false}, "notes_on_the_results": {"notes": ["The valence top is in the majority spin, and the conduction bottom in the other.", "The remaining notes are on the crystal's structure and ground state.", "The magnetic order is undecided, since the lowest states are too close to rank with confidence."]}, "run_times": {"this_property": ["HSE06 single point with band energies (70 atoms, 12 k-points, bands at 8 k-points, spin-polarised): 68 s on 32 vCPUs (AMD EPYC)."]}}